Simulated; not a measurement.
{"formula": "SrHfF6", "space_group": "P2_1/c", "property": "orbital make-up of the electronic states", "method": {"name": "r²SCAN, with Löwdin's projections of the states", "program": "our DFT code", "known_error": "In our tests on 61 crystals, our DFT code and VASP agreed within 0.05 eV on a centre and 1 point on a share nine times in ten, but another choice of orbitals often changes a share by 10 to 60% of itself, and typically moves a centre by 0.1 eV, or by 0.3 for an early metal's d and 0.7 for a metal's p."}, "notes": ["Our DFT code projects the states on free atoms' orbitals, made orthogonal by Löwdin's method, and our own script averages over energy, so counts and shares are approximate.", "A shell's centre is the mean energy of the middle 80% of its filled states, over all its element's atoms, and its marks are the means around their 10% and 90% points. Its count includes its share of the bonds, so a formally empty shell has one too.", "What a shell has below the lowest energy that is counted, as in the 2s bands of N, O and F, is left out, so its count can be short.", "Energies are from the valence-band top, and states are counted down to −12 eV. A shell may have gaps between its marks, so its centre is a mean and needn't be a level. Weight in a distant band can pull a mark far out, and the centre too.", "The shares of the highest filled and the lowest empty state are means over any states that are degenerate with them. Those within 0.3 eV can differ, since a flatter band nearby can outweigh that state.", "The rest of the states lies in shells that aren't named, such as most elements' outer s, or in no orbital, as between the atoms. At the lowest empty state it is so large that the named shells are a poor description. Most metals' empty p shells aren't projected on, so their neighbours' counts and shares take in part of that weight.", "The empty d shell of Sr is projected on for the shares, and not for the counts.", "The d shell of Sr is wide enough to take in part of the neighbours' states, so its weight in the filled states can be too high.", "These states are calculated without spin–orbit coupling, which would split Hf 5d.", "The remaining notes are on the crystal's structure and ground state.", "A real form can lie above another if it is made at high pressure or temperature. DFT can also misrank two forms, as r²SCAN puts rutile above anatase, and hcp Co above bcc.", "The gap of a halide in r²SCAN is typically 25 to 35% too narrow, by our tests."], "structure": {"cell": {"a": 5.983, "b": 6.031, "c": 14.378, "beta": 99.05}, "sites": [["Sr", "4e", 0.1498, 0.0975, 0.1384], ["Hf", "4e", 0.3248, 0.1363, 0.4021], ["F", "4e", 0.1031, 0.6041, 0.911], ["F", "4e", 0.1079, 0.2115, 0.7935], ["F", "4e", 0.1347, 0.1383, 0.9619], ["F", "4e", 0.405, 0.4988, 0.7836], ["F", "4e", 0.4127, 0.1067, 0.5534], ["F", "4e", 0.4281, 0.644, 0.5916]], "relaxed_in": "r²SCAN", "starting_structure": "a measured one from the Crystallography Open Database"}, "values": {"filled_shells": {"Hf 5d": {"electrons_per_atom": 1.4, "centre_eV": -2.39, "lower_mark_eV": -3.2, "upper_mark_eV": -1.5}, "F 2p": {"electrons_per_atom": 5.6, "centre_eV": -1.27, "lower_mark_eV": -2.8, "upper_mark_eV": -0.3}}, "shares_within_0.3_eV_of_the_valence_band_top_percent": {"F 2p": 98, "Sr 4d": 1, "the rest": 1}, "shares_within_0.3_eV_of_the_conduction_band_bottom_percent": {"Hf 5d": 80, "F 2p": 12, "Sr 4d": 3, "the rest": 6}, "shares_of_the_highest_filled_state_percent": {"F 2p": 98, "Sr 4d": 1, "the rest": 1}, "shares_of_the_lowest_empty_state_percent": {"Hf 5d": 7, "Sr 4d": 3, "F 2p": 1, "the rest": 89}}, "ground_state": {"method": "r²SCAN", "program": "our DFT code", "energy_above_hull_meV_per_atom": 15, "magnetic_order": "none"}, "notes_on_the_results": {"notes": ["The remaining notes are on the crystal's structure and ground state.", "The crystal lies 15 meV per atom above another structure of this formula, one from OQMD in space group Cmme."]}, "run_times": {"this_property": ["Our DFT code, r²SCAN single point with density of states, 2 runs (32 atoms, 60 k-points, 360-point k-mesh for the density of states): 73 to 99 s each on 16 vCPUs (AMD EPYC).", "Of these, the runs added for the analysis of the shells (methods run: r²SCAN) used 19 vCPU-minutes.", "Of these, the runs added for the analysis of the band edges (methods run: r²SCAN) used 26 vCPU-minutes.", "A calculation may also rest on runs that weren't added for it."]}}